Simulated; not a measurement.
{"step": "MoCl4* + H* → MoCl3* + HCl*", "face": "β-Mo₂N(001)", "about": "Part of a network of reactions for the thermal atomic layer deposition of Mo2N on itself. The slab was cut from the crystal at rev-vdW-DF2's lattice (a = 4.244, c = 7.987 Å), and is 10.3 Å thick, with its lowest 67% of atoms held and Mo and N outermost. In rev-vdW-DF2 it had the lowest surface energy of 12 endings with the film's own formula, of 8 low-index faces that aren't polar, each in its smallest cell. In rev-vdW-DF2's tests of this slab with Cl, CO and an adatom, a finer k-mesh than the energies' moved an energy of adsorption by up to 0.03 eV (1.3%), a wider cell (where the site was the same) by 0.01 eV (0.4%), and more held layers by 0.01 eV (0.6%), where the percentages are of those energies' mean size. In rev-vdW-DF2 3.5% of the bulk crystal's phonon modes are imaginary, down to 125i cm⁻¹, so it may distort, though this slab didn't. By that functional's static energies this ending would take up more N wherever the film is stable, so a lone fragment here binds to a face that would probably be partly covered. Vibrations are taken on a rigid slab, so by the reduced mass the stretch of a bond to one of its N, other than H's, can be a quarter or more too low. The film is taken to be this form of the crystal, though it may grow in another, or be amorphous.", "method": "Plane-wave PAW DFT in our DFT code. rev-vdW-DF2 made the structures and vibrations, from starts that learned potentials proposed, and r²SCAN+rVV10, optB88-vdW and RPBE are single points on those structures. optB88-vdW is close kin to rev-vdW-DF2, so their agreement shows little, and RPBE has no dispersion, so it binds large fragments too weakly. A star marks what is adsorbed. Each fragment is alone in its cell on a clean face, where a film that grows is crowded and rough. Energies are electronic, with no zero-point energy unless they say so. The slab is Mo72N36, with its lowest 72 atoms held, in a cell of 1.08 nm² by 27.5 Å, with a dipole correction. Its k-mesh is 2×2 shifted for structures and 3×3 shifted for energies, which are extrapolated from a Gaussian smearing of 0.2 eV. Each energy had a search for lower electronic states. rev-vdW-DF2's also tested for a magnet, and the other methods have spin only where it found one. Wavenumbers are with the slab held still, so by the reduced mass the stretch of a bond to one of its atoms is too low, by up to about half where that atom is much the lighter. Reactants and products are each at their lowest found, and apart, from runs that aren't among those timed here. For a metal complex that any cycle doses, a whole silane, H2, O2, O3 and N2O, that is only among the forms in which it lands from the gas. Atoms count as bonded within 1.22 times the sum of their covalent radii plus 0.1 Å, and hollows of different stacking aren't told apart.", "search": "The learned potential PET-MAD began 36 scans and 80 guesses with the bonds half made, and refined the lowest. Another learned potential climbed from 32 copies of the lowest tops. DFT tried 2 of the lowest paths, and a lower one may exist. Moves between sites and conformers are taken to be faster than the step. One calculator jumped between all these structures, which is the likely cause of any warning on its trajectory's energy.", "known_errors": ["Against 15 barriers of small molecules on Ru, Rh, Ir and NiAl, derived from measurements (three are those of functionals that match molecular beams, one of them RPBE), the mean absolute error was 0.41 eV (46% of the mean size) in rev-vdW-DF2, 0.50 (55%) in r²SCAN+rVV10, 0.35 (39%) in optB88-vdW and 0.16 (18%) in RPBE. On average rev-vdW-DF2 put the 7 from the gas 0.56 eV (77%) too low, the 5 splittings on the surface 0.29 eV (31%) too low and the 3 recombinations 0.28 eV (22%) too high. In rev-vdW-DF2, 29 differences between them of over 0.2 eV (0.87 on average) were 58% off, and 86% had the right sign. So rev-vdW-DF2 missed our pass mark (0.2 eV and 25%, with differences under 50% off and 85% right in sign). RPBE met it. Trends between faces are barely tested. No measured case had a halogen, a precursor or a large ligand, or was on Mo or a silicide.", "In all 26 whole reactions that were checked against tabulated enthalpies (of metal halides, carbonyls and RuO₄), all four methods put the way from the gaseous precursor to the film too far uphill, by a mean 1.6 to 1.9 eV a molecule (47% to 57% of the mean size). Their spread doesn't show this error, and how it's shared among the steps is unknown.", "A random 162 steps were searched again on PET-MAD alone, about three times as hard and from another seed. In rev-vdW-DF2 its top was over 0.1 eV lower (about 14% of a typical barrier) in 24, and that much higher in 11. Only 10 of the lower ones were converged saddles that lead to the products, and those were at most 0.5 eV lower.", "As a test of the program alone, VASP made r²SCAN+rVV10 single points on the same structures for 1099 steps of smaller fragments without spin. Its barriers differed from our DFT code's by a mean 0.004 eV (0.6% of their mean size), and by at most 0.03."], "outcome": "On the lowest proposed path DFT couldn't converge this step's saddle, so the barrier is only an estimate, which may be too high or too low. The top is no stationary point: DFT relaxed it with its reacting coordinates held where PET-MAD's path was highest, and with springs on any other bond within the adsorbate that was about to part. ", "reaction_energy_eV": {"rev-vdW-DF2": 2.16, "r²SCAN+rVV10": 2.61, "optB88-vdW": 2.24, "RPBE": 2.0, "range": "0.61 eV, 27% of their mean size (0.45 eV without RPBE)", "signs": "agree"}, "in_rev-vdW-DF2": {"apart": {"MoCl4*": "Mo to 1 Mo; Cl to 1 Mo (×4)", "H*": "H to 4 Mo", "MoCl3*": "Mo to 4 Mo; Cl to 1 Mo (×3)", "HCl*": "Cl to 1 Mo"}, "at_the_top": {"bonds_to_the_slab_Å": {"Mo1–Mo(s)": [2.5, 2.83, 2.84, 2.85], "Cl2–Mo(s)": [2.53], "Cl3–Mo(s)": [2.49], "Cl4–Mo(s)": [2.48], "Cl5–Mo(s)": [2.49]}, "own_bonds_Å": {"Mo1–Cl2": 2.87, "Mo1–Cl3": 2.61, "Mo1–Cl4": 2.4, "Mo1–Cl5": 2.39, "Cl2–H6": 1.33}, "bader_charge_e": -1.06, "bader_charges_e": {"Mo1": 0.79, "Cl2": -0.34, "Cl3": -0.59, "Cl4": -0.56, "Cl5": -0.56, "H6": 0.2}, "work_function_eV": {"clean": 4.15, "with_it": 4.32}, "d_band_centre_of_the_bonded_atoms_when_clean_eV": -0.3, "moment_of_the_cell_μB": 0.81, "largest_move_of_a_slab_atom_Å": 0.17, "wavenumbers_cm-1": "254i 69i 75 78 81 93 112 125 128 139 181 196 203 242 271 287 319 2286"}}, "doubts": ["Some of these results are doubtful; see the notes after them."], "notes_on_the_results": {"doubts": ["MoCl4* has a moment in r²SCAN+rVV10 that differs from rev-vdW-DF2's by over 2 μB, so that energy may include the slab's own magnetism.", "The top has a moment in r²SCAN+rVV10 that differs from rev-vdW-DF2's by over 2 μB, so that energy may include the slab's own magnetism."]}, "run_times": ["a search for a fragment's poses with the learned potential PET-MAD (113 atoms): 1,844 s on 16 vCPUs (Intel Xeon).", "a search for a step's saddles with the learned potential PET-MAD (114 atoms): 4,183 s on 16 vCPUs (AMD EPYC).", "rev-vdW-DF2 search for a saddle and its ends in our DFT code, with the learned potential PET-MAD choosing the steps (114 atoms): 3,744 s on 16 vCPUs (AMD EPYC).", "rev-vdW-DF2 relaxation of a slab in our DFT code (108 atoms): 56 s on 16 vCPUs (AMD EPYC).", "rev-vdW-DF2 single point on a slab in our DFT code, with a search for lower electronic states, 2 runs (108 atoms): 31 to 1,487 s each on 16 vCPUs (AMD EPYC, Intel Xeon).", "r²SCAN+rVV10 single point on a slab in our DFT code, with a search for lower electronic states (108 atoms): 227 s on 16 vCPUs (AMD EPYC).", "optB88-vdW single point on a slab in our DFT code, with a search for lower electronic states (108 atoms): 95 s on 16 vCPUs (Intel Xeon).", "RPBE single point on a slab in our DFT code, with a search for lower electronic states (108 atoms): 122 s on 16 vCPUs (Intel Xeon).", "searches for saddles and their ends with a learned potential, and not DFT (114 atoms): 29 s on one shared H100.", "rev-vdW-DF2 single point on a slab in our DFT code, with a search for lower electronic states (114 atoms): 460 s on 32 vCPUs (AMD EPYC).", "r²SCAN+rVV10 single point on a slab in our DFT code, with a search for lower electronic states (114 atoms): 1,076 s on 32 vCPUs (Intel Xeon).", "optB88-vdW single point on a slab in our DFT code, with a search for lower electronic states (114 atoms): 411 s on 32 vCPUs (AMD EPYC).", "RPBE single point on a slab in our DFT code, with a search for lower electronic states (114 atoms): 328 s on 32 vCPUs (Intel Xeon).", "rev-vdW-DF2 force constants of an adsorbate by finite differences in our DFT code (114 atoms): 2,438 s on 16 vCPUs (Intel Xeon)."]}